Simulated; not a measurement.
{"series": "on several surfaces: TiF₄ binds at X–H and loses F as HF", "what_changes": "the surface", "about": "These values are gathered from the members' own records, and the series may have further members that aren't given here. A pair of members is compared in the methods that have both. The methods disagree on it if two put it in opposite orders, each by more than any stated margin, and it's otherwise too close to tell if one is within that margin. Signs are counted likewise. A percentage is null where the mean size is within the margin. Agreement between methods doesn't show that they're right.", "quantities": [{"quantity": "the barrier from the lowest earlier minimum on the surface to the saddle, in eV", "methods_and_checks": [{"for": ["hydroxylated monoclinic HfO₂(-111), with 2.3 terminal OH and 2.3 bridging OH per nm²", "hydroxylated α-Al₂O₃(0001), with 15.3 bridging OH per nm²"], "about": "Plane-wave PAW DFT on slabs in VASP 6.6.1, with no zero-point terms. A learned potential proposed the structures, r²SCAN+rVV10 converged them, and any other method is a single point on those. This sort of step missed our check against measurements. Against 4 measured apparent activation energies, of silanes with silica's OH and of water with Al–CH₃, with zero-point terms added, r²SCAN+rVV10 was off by 0.27 eV on average (31% of their mean size), and too low in 2. On the same structures the error was 0.26 eV (30%) in HSE06-D3(BJ), 0.28 eV (33%) in rev-vdW-DF2, 0.48 eV (56%) in RPBE. Of 5 differences over 0.3 eV between those cases, r²SCAN+rVV10 had the right sign in 3, and was off by 0.45 eV (55%) on average. One reference was measured in supercritical CO₂, and one is our slope through two measured rates. No barrier of a metal precursor, or on a nitride, was checked. As a rough test of energies, one molecule's ligand exchanges in r²SCAN+rVV10 released this share of a whole cycle's measured heat, which includes the film's condensation: 72% for Al₂O₃. These checks, and any counts of repeated searches, are from calculations in our DFT code, another code. On our DFT code's structures for 81 cases, VASP's barriers and energies differed from that code's by a mean 0.016 eV in r²SCAN+rVV10 (1.4% of their mean size), by 0.009 eV or less in HSE06-D3(BJ) and RPBE (under 1%), and by 0.031 eV in rev-vdW-DF2 (3%). In the 38 quickest of 64 cases that were repeated whole, r²SCAN+rVV10's values differed by a median 0.013 eV (1%). But three of those searches ended with another path or site, and had values up to fourfold, or 1.5 eV, apart. RPBE has no dispersion term, so can put a state that dispersion binds, as it does a large adsorbed molecule, far too high. The methods' agreement is therefore also counted without it."}, {"for": ["α-cristobalite SiO₂(101) with 4.9 single silanols per nm²", "β-Si₃N₄(0001) with 6.0 NH₂ and 6.0 NH per nm²"], "about": "Plane-wave PAW DFT on slabs in VASP 6.6.1, with no zero-point terms. A learned potential proposed the structures, r²SCAN+rVV10 converged them, and any other method is a single point on those. This sort of step missed our check against measurements. Against 4 measured apparent activation energies, of silanes with silica's OH and of water with Al–CH₃, with zero-point terms added, r²SCAN+rVV10 was off by 0.27 eV on average (31% of their mean size), and too low in 2. On the same structures the error was 0.26 eV (30%) in HSE06-D3(BJ), 0.28 eV (33%) in rev-vdW-DF2, 0.48 eV (56%) in RPBE. Of 5 differences over 0.3 eV between those cases, r²SCAN+rVV10 had the right sign in 3, and was off by 0.45 eV (55%) on average. One reference was measured in supercritical CO₂, and one is our slope through two measured rates. No barrier of a metal precursor, or on a nitride, was checked. As a rough test of energies, one molecule's ligand exchanges in r²SCAN+rVV10 released this share of a whole cycle's measured heat, which includes the film's condensation: 72% for Al₂O₃. These checks, and any counts of repeated searches, are from calculations in our DFT code, another code. On our DFT code's structures for 81 cases, VASP's barriers and energies differed from that code's by a mean 0.016 eV in r²SCAN+rVV10 (1.4% of their mean size), by 0.009 eV or less in HSE06-D3(BJ) and RPBE (under 1%), and by 0.031 eV in rev-vdW-DF2 (3%). In the 38 quickest of 64 cases that were repeated whole, r²SCAN+rVV10's values differed by a median 0.013 eV (1%). But three of those searches ended with another path or site, and had values up to fourfold, or 1.5 eV, apart. RPBE has no dispersion term, so can put a state that dispersion binds, as it does a large adsorbed molecule, far too high. The methods' agreement is therefore also counted without it. A value “on a cluster” is a hybrid's on the slab, corrected to the named method on a cluster that is cut from it, and so isn't independent of that hybrid's."}], "members": [{"member": "hydroxylated monoclinic HfO₂(-111), with 2.3 terminal OH and 2.3 bridging OH per nm²", "r²SCAN+rVV10": 0.99, "HSE06-D3(BJ)": 0.97, "rev-vdW-DF2": 0.9, "RPBE": 0.92}, {"member": "hydroxylated α-Al₂O₃(0001), with 15.3 bridging OH per nm²", "r²SCAN+rVV10": 0.38, "HSE06-D3(BJ)": 0.38, "rev-vdW-DF2": 0.35, "RPBE": 0.39}, {"member": "α-cristobalite SiO₂(101) with 4.9 single silanols per nm²", "r²SCAN+rVV10": 0.76, "HSE06-D3(BJ)": 0.83, "rev-vdW-DF2": 0.7, "RPBE": 0.91, "ωB97M-V on a cluster": 0.9}, {"member": "β-Si₃N₄(0001) with 6.0 NH₂ and 6.0 NH per nm²", "r²SCAN+rVV10": 1.42, "CCSD(T) on a cluster": 1.43, "HSE06-D3(BJ)": 1.33, "rev-vdW-DF2": 1.3, "RPBE": 1.13, "ωB97M-V on a cluster": 1.44}], "agreement": {"margin": 0.03, "all methods but RPBE and ωB97M-V on a cluster and CCSD(T) on a cluster": {"on_each_member's_sign": {"agree": 4, "disagree": 0}, "on_each_pair's_order": {"agree": 6, "disagree": 0}}, "all methods": {"on_each_member's_sign": {"agree": 4, "disagree": 0}, "on_each_pair's_order": {"agree": 5, "disagree": 0, "too_close_to_tell": 1}}, "HSE06-D3(BJ) against r²SCAN+rVV10": {"on_each_member's_sign": {"agree": 4, "disagree": 0}, "on_each_pair's_order": {"agree": 6, "disagree": 0}, "mean_difference": -0.01, "mean_absolute_difference_as_percent_of_the_mean_size": 5.1, "mean_absolute_difference_in_changes_between_members_as_percent_of_their_mean_size": 14.9}, "rev-vdW-DF2 against r²SCAN+rVV10": {"on_each_member's_sign": {"agree": 4, "disagree": 0}, "on_each_pair's_order": {"agree": 6, "disagree": 0}, "mean_difference": -0.075, "mean_absolute_difference_as_percent_of_the_mean_size": 8.5, "mean_absolute_difference_in_changes_between_members_as_percent_of_their_mean_size": 9.0}, "RPBE against r²SCAN+rVV10": {"on_each_member's_sign": {"agree": 4, "disagree": 0}, "on_each_pair's_order": {"agree": 5, "disagree": 0, "too_close_to_tell": 1}, "mean_difference": -0.05, "mean_absolute_difference_as_percent_of_the_mean_size": 14.6, "mean_absolute_difference_in_changes_between_members_as_percent_of_their_mean_size": 41.8}, "ωB97M-V on a cluster against r²SCAN+rVV10": {"on_each_member's_sign": {"agree": 2, "disagree": 0}, "on_each_pair's_order": {"agree": 1, "disagree": 0}, "mean_difference": 0.08, "mean_absolute_difference_as_percent_of_the_mean_size": 7.3, "mean_absolute_difference_in_changes_between_members_as_percent_of_their_mean_size": 18.2}}}, {"quantity": "the largest rise on the whole way from the reactants to the products, any desorption included, in eV", "methods_and_checks": [{"for": ["hydroxylated monoclinic HfO₂(-111), with 2.3 terminal OH and 2.3 bridging OH per nm²", "hydroxylated α-Al₂O₃(0001), with 15.3 bridging OH per nm²"], "about": "Plane-wave PAW DFT on slabs in VASP 6.6.1, with no zero-point terms. A learned potential proposed the structures, r²SCAN+rVV10 converged them, and any other method is a single point on those. This sort of step missed our check against measurements. Against 4 measured apparent activation energies, of silanes with silica's OH and of water with Al–CH₃, with zero-point terms added, r²SCAN+rVV10 was off by 0.27 eV on average (31% of their mean size), and too low in 2. On the same structures the error was 0.26 eV (30%) in HSE06-D3(BJ), 0.28 eV (33%) in rev-vdW-DF2, 0.48 eV (56%) in RPBE. Of 5 differences over 0.3 eV between those cases, r²SCAN+rVV10 had the right sign in 3, and was off by 0.45 eV (55%) on average. One reference was measured in supercritical CO₂, and one is our slope through two measured rates. No barrier of a metal precursor, or on a nitride, was checked. As a rough test of energies, one molecule's ligand exchanges in r²SCAN+rVV10 released this share of a whole cycle's measured heat, which includes the film's condensation: 72% for Al₂O₃. These checks, and any counts of repeated searches, are from calculations in our DFT code, another code. On our DFT code's structures for 81 cases, VASP's barriers and energies differed from that code's by a mean 0.016 eV in r²SCAN+rVV10 (1.4% of their mean size), by 0.009 eV or less in HSE06-D3(BJ) and RPBE (under 1%), and by 0.031 eV in rev-vdW-DF2 (3%). In the 38 quickest of 64 cases that were repeated whole, r²SCAN+rVV10's values differed by a median 0.013 eV (1%). But three of those searches ended with another path or site, and had values up to fourfold, or 1.5 eV, apart. RPBE has no dispersion term, so can put a state that dispersion binds, as it does a large adsorbed molecule, far too high. The methods' agreement is therefore also counted without it."}, {"for": ["α-cristobalite SiO₂(101) with 4.9 single silanols per nm²", "β-Si₃N₄(0001) with 6.0 NH₂ and 6.0 NH per nm²"], "about": "Plane-wave PAW DFT on slabs in VASP 6.6.1, with no zero-point terms. A learned potential proposed the structures, r²SCAN+rVV10 converged them, and any other method is a single point on those. This sort of step missed our check against measurements. Against 4 measured apparent activation energies, of silanes with silica's OH and of water with Al–CH₃, with zero-point terms added, r²SCAN+rVV10 was off by 0.27 eV on average (31% of their mean size), and too low in 2. On the same structures the error was 0.26 eV (30%) in HSE06-D3(BJ), 0.28 eV (33%) in rev-vdW-DF2, 0.48 eV (56%) in RPBE. Of 5 differences over 0.3 eV between those cases, r²SCAN+rVV10 had the right sign in 3, and was off by 0.45 eV (55%) on average. One reference was measured in supercritical CO₂, and one is our slope through two measured rates. No barrier of a metal precursor, or on a nitride, was checked. As a rough test of energies, one molecule's ligand exchanges in r²SCAN+rVV10 released this share of a whole cycle's measured heat, which includes the film's condensation: 72% for Al₂O₃. These checks, and any counts of repeated searches, are from calculations in our DFT code, another code. On our DFT code's structures for 81 cases, VASP's barriers and energies differed from that code's by a mean 0.016 eV in r²SCAN+rVV10 (1.4% of their mean size), by 0.009 eV or less in HSE06-D3(BJ) and RPBE (under 1%), and by 0.031 eV in rev-vdW-DF2 (3%). In the 38 quickest of 64 cases that were repeated whole, r²SCAN+rVV10's values differed by a median 0.013 eV (1%). But three of those searches ended with another path or site, and had values up to fourfold, or 1.5 eV, apart. RPBE has no dispersion term, so can put a state that dispersion binds, as it does a large adsorbed molecule, far too high. The methods' agreement is therefore also counted without it. A value “on a cluster” is a hybrid's on the slab, corrected to the named method on a cluster that is cut from it, and so isn't independent of that hybrid's."}], "members": [{"member": "hydroxylated monoclinic HfO₂(-111), with 2.3 terminal OH and 2.3 bridging OH per nm²", "r²SCAN+rVV10": 1.13, "HSE06-D3(BJ)": 0.97, "rev-vdW-DF2": 0.93, "RPBE": 0.92}, {"member": "hydroxylated α-Al₂O₃(0001), with 15.3 bridging OH per nm²", "r²SCAN+rVV10": 0.84, "HSE06-D3(BJ)": 0.77, "rev-vdW-DF2": 0.79, "RPBE": 0.7}, {"member": "α-cristobalite SiO₂(101) with 4.9 single silanols per nm²", "r²SCAN+rVV10": 1.02, "HSE06-D3(BJ)": 0.83, "rev-vdW-DF2": 0.84, "RPBE": 0.91, "ωB97M-V on a cluster": 0.93}, {"member": "β-Si₃N₄(0001) with 6.0 NH₂ and 6.0 NH per nm²", "r²SCAN+rVV10": 1.7, "CCSD(T) on a cluster": 1.48, "HSE06-D3(BJ)": 1.45, "rev-vdW-DF2": 1.47, "RPBE": 1.14, "ωB97M-V on a cluster": 1.54}], "agreement": {"margin": 0.03, "all methods but RPBE and ωB97M-V on a cluster and CCSD(T) on a cluster": {"on_each_member's_sign": {"agree": 4, "disagree": 0}, "on_each_pair's_order": {"agree": 6, "disagree": 0}}, "all methods": {"on_each_member's_sign": {"agree": 4, "disagree": 0}, "on_each_pair's_order": {"agree": 5, "disagree": 0, "too_close_to_tell": 1}}, "HSE06-D3(BJ) against r²SCAN+rVV10": {"on_each_member's_sign": {"agree": 4, "disagree": 0}, "on_each_pair's_order": {"agree": 6, "disagree": 0}, "mean_difference": -0.167, "mean_absolute_difference_as_percent_of_the_mean_size": 14.3, "mean_absolute_difference_in_changes_between_members_as_percent_of_their_mean_size": 21.2}, "rev-vdW-DF2 against r²SCAN+rVV10": {"on_each_member's_sign": {"agree": 4, "disagree": 0}, "on_each_pair's_order": {"agree": 6, "disagree": 0}, "mean_difference": -0.165, "mean_absolute_difference_as_percent_of_the_mean_size": 14.1, "mean_absolute_difference_in_changes_between_members_as_percent_of_their_mean_size": 20.8}, "RPBE against r²SCAN+rVV10": {"on_each_member's_sign": {"agree": 4, "disagree": 0}, "on_each_pair's_order": {"agree": 5, "disagree": 0, "too_close_to_tell": 1}, "mean_difference": -0.255, "mean_absolute_difference_as_percent_of_the_mean_size": 21.7, "mean_absolute_difference_in_changes_between_members_as_percent_of_their_mean_size": 52.8}, "ωB97M-V on a cluster against r²SCAN+rVV10": {"on_each_member's_sign": {"agree": 2, "disagree": 0}, "on_each_pair's_order": {"agree": 1, "disagree": 0}, "mean_difference": -0.125, "mean_absolute_difference_as_percent_of_the_mean_size": 9.2, "mean_absolute_difference_in_changes_between_members_as_percent_of_their_mean_size": 10.3}}}, {"quantity": "the saddle's energy from the gas, in eV", "methods_and_checks": [{"for": ["hydroxylated monoclinic HfO₂(-111), with 2.3 terminal OH and 2.3 bridging OH per nm²", "hydroxylated α-Al₂O₃(0001), with 15.3 bridging OH per nm²"], "about": "Plane-wave PAW DFT on slabs in VASP 6.6.1, with no zero-point terms. A learned potential proposed the structures, r²SCAN+rVV10 converged them, and any other method is a single point on those. This sort of step missed our check against measurements. Against 4 measured apparent activation energies, of silanes with silica's OH and of water with Al–CH₃, with zero-point terms added, r²SCAN+rVV10 was off by 0.27 eV on average (31% of their mean size), and too low in 2. On the same structures the error was 0.26 eV (30%) in HSE06-D3(BJ), 0.28 eV (33%) in rev-vdW-DF2, 0.48 eV (56%) in RPBE. Of 5 differences over 0.3 eV between those cases, r²SCAN+rVV10 had the right sign in 3, and was off by 0.45 eV (55%) on average. One reference was measured in supercritical CO₂, and one is our slope through two measured rates. No barrier of a metal precursor, or on a nitride, was checked. As a rough test of energies, one molecule's ligand exchanges in r²SCAN+rVV10 released this share of a whole cycle's measured heat, which includes the film's condensation: 72% for Al₂O₃. These checks, and any counts of repeated searches, are from calculations in our DFT code, another code. On our DFT code's structures for 81 cases, VASP's barriers and energies differed from that code's by a mean 0.016 eV in r²SCAN+rVV10 (1.4% of their mean size), by 0.009 eV or less in HSE06-D3(BJ) and RPBE (under 1%), and by 0.031 eV in rev-vdW-DF2 (3%). In the 38 quickest of 64 cases that were repeated whole, r²SCAN+rVV10's values differed by a median 0.013 eV (1%). But three of those searches ended with another path or site, and had values up to fourfold, or 1.5 eV, apart. RPBE has no dispersion term, so can put a state that dispersion binds, as it does a large adsorbed molecule, far too high. The methods' agreement is therefore also counted without it."}, {"for": ["α-cristobalite SiO₂(101) with 4.9 single silanols per nm²", "β-Si₃N₄(0001) with 6.0 NH₂ and 6.0 NH per nm²"], "about": "Plane-wave PAW DFT on slabs in VASP 6.6.1, with no zero-point terms. A learned potential proposed the structures, r²SCAN+rVV10 converged them, and any other method is a single point on those. This sort of step missed our check against measurements. Against 4 measured apparent activation energies, of silanes with silica's OH and of water with Al–CH₃, with zero-point terms added, r²SCAN+rVV10 was off by 0.27 eV on average (31% of their mean size), and too low in 2. On the same structures the error was 0.26 eV (30%) in HSE06-D3(BJ), 0.28 eV (33%) in rev-vdW-DF2, 0.48 eV (56%) in RPBE. Of 5 differences over 0.3 eV between those cases, r²SCAN+rVV10 had the right sign in 3, and was off by 0.45 eV (55%) on average. One reference was measured in supercritical CO₂, and one is our slope through two measured rates. No barrier of a metal precursor, or on a nitride, was checked. As a rough test of energies, one molecule's ligand exchanges in r²SCAN+rVV10 released this share of a whole cycle's measured heat, which includes the film's condensation: 72% for Al₂O₃. These checks, and any counts of repeated searches, are from calculations in our DFT code, another code. On our DFT code's structures for 81 cases, VASP's barriers and energies differed from that code's by a mean 0.016 eV in r²SCAN+rVV10 (1.4% of their mean size), by 0.009 eV or less in HSE06-D3(BJ) and RPBE (under 1%), and by 0.031 eV in rev-vdW-DF2 (3%). In the 38 quickest of 64 cases that were repeated whole, r²SCAN+rVV10's values differed by a median 0.013 eV (1%). But three of those searches ended with another path or site, and had values up to fourfold, or 1.5 eV, apart. RPBE has no dispersion term, so can put a state that dispersion binds, as it does a large adsorbed molecule, far too high. The methods' agreement is therefore also counted without it. A value “on a cluster” is a hybrid's on the slab, corrected to the named method on a cluster that is cut from it, and so isn't independent of that hybrid's."}], "members": [{"member": "hydroxylated monoclinic HfO₂(-111), with 2.3 terminal OH and 2.3 bridging OH per nm²", "r²SCAN+rVV10": -2.06, "HSE06-D3(BJ)": -2.0, "rev-vdW-DF2": -1.52, "RPBE": -0.2}, {"member": "hydroxylated α-Al₂O₃(0001), with 15.3 bridging OH per nm²", "r²SCAN+rVV10": -0.89, "HSE06-D3(BJ)": -0.82, "rev-vdW-DF2": -0.59, "RPBE": 0.7}, {"member": "α-cristobalite SiO₂(101) with 4.9 single silanols per nm²", "r²SCAN+rVV10": -0.33, "HSE06-D3(BJ)": -0.17, "rev-vdW-DF2": -0.08, "RPBE": 0.89, "ωB97M-V on a cluster": -0.2}, {"member": "β-Si₃N₄(0001) with 6.0 NH₂ and 6.0 NH per nm²", "r²SCAN+rVV10": 0.15, "CCSD(T) on a cluster": 0.1, "HSE06-D3(BJ)": 0.09, "rev-vdW-DF2": 0.28, "RPBE": 0.99, "ωB97M-V on a cluster": 0.19}], "agreement": {"margin": 0.03, "all methods but RPBE and ωB97M-V on a cluster and CCSD(T) on a cluster": {"on_each_member's_sign": {"agree": 4, "disagree": 0}, "on_each_pair's_order": {"agree": 6, "disagree": 0}}, "all methods": {"on_each_member's_sign": {"agree": 2, "disagree": 2}, "on_each_pair's_order": {"agree": 6, "disagree": 0}}, "HSE06-D3(BJ) against r²SCAN+rVV10": {"on_each_member's_sign": {"agree": 4, "disagree": 0}, "on_each_pair's_order": {"agree": 6, "disagree": 0}, "mean_difference": 0.0575, "mean_absolute_difference_as_percent_of_the_mean_size": 10.2, "mean_absolute_difference_in_changes_between_members_as_percent_of_their_mean_size": 9.3}, "rev-vdW-DF2 against r²SCAN+rVV10": {"on_each_member's_sign": {"agree": 4, "disagree": 0}, "on_each_pair's_order": {"agree": 6, "disagree": 0}, "mean_difference": 0.305, "mean_absolute_difference_as_percent_of_the_mean_size": 35.6, "mean_absolute_difference_in_changes_between_members_as_percent_of_their_mean_size": 17.8}, "RPBE against r²SCAN+rVV10": {"on_each_member's_sign": {"agree": 2, "disagree": 2}, "on_each_pair's_order": {"agree": 6, "disagree": 0}, "mean_difference": 1.38, "mean_absolute_difference_as_percent_of_the_mean_size": 160.6, "mean_absolute_difference_in_changes_between_members_as_percent_of_their_mean_size": 47.7}, "ωB97M-V on a cluster against r²SCAN+rVV10": {"on_each_member's_sign": {"agree": 2, "disagree": 0}, "on_each_pair's_order": {"agree": 1, "disagree": 0}, "mean_difference": 0.085, "mean_absolute_difference_as_percent_of_the_mean_size": 35.4, "mean_absolute_difference_in_changes_between_members_as_percent_of_their_mean_size": 18.8}}}, {"quantity": "the adsorption energy, in eV", "methods_and_checks": [{"for": ["hydroxylated monoclinic HfO₂(-111), with 2.3 terminal OH and 2.3 bridging OH per nm²", "hydroxylated α-Al₂O₃(0001), with 15.3 bridging OH per nm²"], "about": "Plane-wave PAW DFT on slabs in VASP 6.6.1, with no zero-point terms. A learned potential proposed the structures, r²SCAN+rVV10 converged them, and any other method is a single point on those. This sort of step missed our check against measurements. Against 4 measured apparent activation energies, of silanes with silica's OH and of water with Al–CH₃, with zero-point terms added, r²SCAN+rVV10 was off by 0.27 eV on average (31% of their mean size), and too low in 2. On the same structures the error was 0.26 eV (30%) in HSE06-D3(BJ), 0.28 eV (33%) in rev-vdW-DF2, 0.48 eV (56%) in RPBE. Of 5 differences over 0.3 eV between those cases, r²SCAN+rVV10 had the right sign in 3, and was off by 0.45 eV (55%) on average. One reference was measured in supercritical CO₂, and one is our slope through two measured rates. No barrier of a metal precursor, or on a nitride, was checked. As a rough test of energies, one molecule's ligand exchanges in r²SCAN+rVV10 released this share of a whole cycle's measured heat, which includes the film's condensation: 72% for Al₂O₃. These checks, and any counts of repeated searches, are from calculations in our DFT code, another code. On our DFT code's structures for 81 cases, VASP's barriers and energies differed from that code's by a mean 0.016 eV in r²SCAN+rVV10 (1.4% of their mean size), by 0.009 eV or less in HSE06-D3(BJ) and RPBE (under 1%), and by 0.031 eV in rev-vdW-DF2 (3%). In the 38 quickest of 64 cases that were repeated whole, r²SCAN+rVV10's values differed by a median 0.013 eV (1%). But three of those searches ended with another path or site, and had values up to fourfold, or 1.5 eV, apart. RPBE has no dispersion term, so can put a state that dispersion binds, as it does a large adsorbed molecule, far too high. The methods' agreement is therefore also counted without it."}, {"for": ["α-cristobalite SiO₂(101) with 4.9 single silanols per nm²", "β-Si₃N₄(0001) with 6.0 NH₂ and 6.0 NH per nm²"], "about": "Plane-wave PAW DFT on slabs in VASP 6.6.1, with no zero-point terms. A learned potential proposed the structures, r²SCAN+rVV10 converged them, and any other method is a single point on those. This sort of step missed our check against measurements. Against 4 measured apparent activation energies, of silanes with silica's OH and of water with Al–CH₃, with zero-point terms added, r²SCAN+rVV10 was off by 0.27 eV on average (31% of their mean size), and too low in 2. On the same structures the error was 0.26 eV (30%) in HSE06-D3(BJ), 0.28 eV (33%) in rev-vdW-DF2, 0.48 eV (56%) in RPBE. Of 5 differences over 0.3 eV between those cases, r²SCAN+rVV10 had the right sign in 3, and was off by 0.45 eV (55%) on average. One reference was measured in supercritical CO₂, and one is our slope through two measured rates. No barrier of a metal precursor, or on a nitride, was checked. As a rough test of energies, one molecule's ligand exchanges in r²SCAN+rVV10 released this share of a whole cycle's measured heat, which includes the film's condensation: 72% for Al₂O₃. These checks, and any counts of repeated searches, are from calculations in our DFT code, another code. On our DFT code's structures for 81 cases, VASP's barriers and energies differed from that code's by a mean 0.016 eV in r²SCAN+rVV10 (1.4% of their mean size), by 0.009 eV or less in HSE06-D3(BJ) and RPBE (under 1%), and by 0.031 eV in rev-vdW-DF2 (3%). In the 38 quickest of 64 cases that were repeated whole, r²SCAN+rVV10's values differed by a median 0.013 eV (1%). But three of those searches ended with another path or site, and had values up to fourfold, or 1.5 eV, apart. RPBE has no dispersion term, so can put a state that dispersion binds, as it does a large adsorbed molecule, far too high. The methods' agreement is therefore also counted without it. A value “on a cluster” is a hybrid's on the slab, corrected to the named method on a cluster that is cut from it, and so isn't independent of that hybrid's."}], "members": [{"member": "hydroxylated monoclinic HfO₂(-111), with 2.3 terminal OH and 2.3 bridging OH per nm²", "r²SCAN+rVV10": -3.05, "HSE06-D3(BJ)": -2.97, "rev-vdW-DF2": -2.42, "RPBE": -1.12}, {"member": "hydroxylated α-Al₂O₃(0001), with 15.3 bridging OH per nm²", "r²SCAN+rVV10": -1.26, "HSE06-D3(BJ)": -1.2, "rev-vdW-DF2": -0.94, "RPBE": 0.31}, {"member": "α-cristobalite SiO₂(101) with 4.9 single silanols per nm²", "r²SCAN+rVV10": -1.09, "HSE06-D3(BJ)": -1.0, "rev-vdW-DF2": -0.78, "RPBE": -0.02, "ωB97M-V on a cluster": -1.11}, {"member": "β-Si₃N₄(0001) with 6.0 NH₂ and 6.0 NH per nm²", "r²SCAN+rVV10": -1.27, "CCSD(T) on a cluster": -1.33, "HSE06-D3(BJ)": -1.23, "rev-vdW-DF2": -1.01, "RPBE": -0.14, "ωB97M-V on a cluster": -1.25}], "agreement": {"margin": 0.03, "all methods but RPBE and ωB97M-V on a cluster and CCSD(T) on a cluster": {"on_each_member's_sign": {"agree": 4, "disagree": 0}, "on_each_pair's_order": {"agree": 5, "disagree": 0, "too_close_to_tell": 1}}, "all methods": {"on_each_member's_sign": {"agree": 2, "disagree": 1, "too_close_to_tell": 1}, "on_each_pair's_order": {"agree": 4, "disagree": 1, "too_close_to_tell": 1}}, "HSE06-D3(BJ) against r²SCAN+rVV10": {"on_each_member's_sign": {"agree": 4, "disagree": 0}, "on_each_pair's_order": {"agree": 5, "disagree": 0, "too_close_to_tell": 1}, "mean_difference": 0.0675, "mean_absolute_difference_as_percent_of_the_mean_size": 4.0, "mean_absolute_difference_in_changes_between_members_as_percent_of_their_mean_size": 2.9}, "rev-vdW-DF2 against r²SCAN+rVV10": {"on_each_member's_sign": {"agree": 4, "disagree": 0}, "on_each_pair's_order": {"agree": 5, "disagree": 0, "too_close_to_tell": 1}, "mean_difference": 0.38, "mean_absolute_difference_as_percent_of_the_mean_size": 22.8, "mean_absolute_difference_in_changes_between_members_as_percent_of_their_mean_size": 19.0}, "RPBE against r²SCAN+rVV10": {"on_each_member's_sign": {"agree": 2, "disagree": 1, "too_close_to_tell": 1}, "on_each_pair's_order": {"agree": 4, "disagree": 1, "too_close_to_tell": 1}, "mean_difference": 1.42, "mean_absolute_difference_as_percent_of_the_mean_size": 85.5, "mean_absolute_difference_in_changes_between_members_as_percent_of_their_mean_size": 51.3}, "ωB97M-V on a cluster against r²SCAN+rVV10": {"on_each_member's_sign": {"agree": 2, "disagree": 0}, "on_each_pair's_order": {"agree": 1, "disagree": 0}, "mean_difference": 0.0, "mean_absolute_difference_as_percent_of_the_mean_size": 1.7, "mean_absolute_difference_in_changes_between_members_as_percent_of_their_mean_size": 22.2}}}, {"quantity": "the reaction energy, in eV", "methods_and_checks": [{"for": ["hydroxylated monoclinic HfO₂(-111), with 2.3 terminal OH and 2.3 bridging OH per nm²", "hydroxylated α-Al₂O₃(0001), with 15.3 bridging OH per nm²"], "about": "Plane-wave PAW DFT on slabs in VASP 6.6.1, with no zero-point terms. A learned potential proposed the structures, r²SCAN+rVV10 converged them, and any other method is a single point on those. This sort of step missed our check against measurements. Against 4 measured apparent activation energies, of silanes with silica's OH and of water with Al–CH₃, with zero-point terms added, r²SCAN+rVV10 was off by 0.27 eV on average (31% of their mean size), and too low in 2. On the same structures the error was 0.26 eV (30%) in HSE06-D3(BJ), 0.28 eV (33%) in rev-vdW-DF2, 0.48 eV (56%) in RPBE. Of 5 differences over 0.3 eV between those cases, r²SCAN+rVV10 had the right sign in 3, and was off by 0.45 eV (55%) on average. One reference was measured in supercritical CO₂, and one is our slope through two measured rates. No barrier of a metal precursor, or on a nitride, was checked. As a rough test of energies, one molecule's ligand exchanges in r²SCAN+rVV10 released this share of a whole cycle's measured heat, which includes the film's condensation: 72% for Al₂O₃. These checks, and any counts of repeated searches, are from calculations in our DFT code, another code. On our DFT code's structures for 81 cases, VASP's barriers and energies differed from that code's by a mean 0.016 eV in r²SCAN+rVV10 (1.4% of their mean size), by 0.009 eV or less in HSE06-D3(BJ) and RPBE (under 1%), and by 0.031 eV in rev-vdW-DF2 (3%). In the 38 quickest of 64 cases that were repeated whole, r²SCAN+rVV10's values differed by a median 0.013 eV (1%). But three of those searches ended with another path or site, and had values up to fourfold, or 1.5 eV, apart. RPBE has no dispersion term, so can put a state that dispersion binds, as it does a large adsorbed molecule, far too high. The methods' agreement is therefore also counted without it."}, {"for": ["α-cristobalite SiO₂(101) with 4.9 single silanols per nm²", "β-Si₃N₄(0001) with 6.0 NH₂ and 6.0 NH per nm²"], "about": "Plane-wave PAW DFT on slabs in VASP 6.6.1, with no zero-point terms. A learned potential proposed the structures, r²SCAN+rVV10 converged them, and any other method is a single point on those. This sort of step missed our check against measurements. Against 4 measured apparent activation energies, of silanes with silica's OH and of water with Al–CH₃, with zero-point terms added, r²SCAN+rVV10 was off by 0.27 eV on average (31% of their mean size), and too low in 2. On the same structures the error was 0.26 eV (30%) in HSE06-D3(BJ), 0.28 eV (33%) in rev-vdW-DF2, 0.48 eV (56%) in RPBE. Of 5 differences over 0.3 eV between those cases, r²SCAN+rVV10 had the right sign in 3, and was off by 0.45 eV (55%) on average. One reference was measured in supercritical CO₂, and one is our slope through two measured rates. No barrier of a metal precursor, or on a nitride, was checked. As a rough test of energies, one molecule's ligand exchanges in r²SCAN+rVV10 released this share of a whole cycle's measured heat, which includes the film's condensation: 72% for Al₂O₃. These checks, and any counts of repeated searches, are from calculations in our DFT code, another code. On our DFT code's structures for 81 cases, VASP's barriers and energies differed from that code's by a mean 0.016 eV in r²SCAN+rVV10 (1.4% of their mean size), by 0.009 eV or less in HSE06-D3(BJ) and RPBE (under 1%), and by 0.031 eV in rev-vdW-DF2 (3%). In the 38 quickest of 64 cases that were repeated whole, r²SCAN+rVV10's values differed by a median 0.013 eV (1%). But three of those searches ended with another path or site, and had values up to fourfold, or 1.5 eV, apart. RPBE has no dispersion term, so can put a state that dispersion binds, as it does a large adsorbed molecule, far too high. The methods' agreement is therefore also counted without it. A value “on a cluster” is a hybrid's on the slab, corrected to the named method on a cluster that is cut from it, and so isn't independent of that hybrid's."}], "members": [{"member": "hydroxylated monoclinic HfO₂(-111), with 2.3 terminal OH and 2.3 bridging OH per nm²", "r²SCAN+rVV10": -1.92, "HSE06-D3(BJ)": -2.02, "rev-vdW-DF2": -1.49, "RPBE": -0.54}, {"member": "hydroxylated α-Al₂O₃(0001), with 15.3 bridging OH per nm²", "r²SCAN+rVV10": -0.92, "HSE06-D3(BJ)": -1.08, "rev-vdW-DF2": -0.74, "RPBE": 0.07}, {"member": "α-cristobalite SiO₂(101) with 4.9 single silanols per nm²", "r²SCAN+rVV10": -0.18, "HSE06-D3(BJ)": -0.25, "rev-vdW-DF2": -0.03, "RPBE": 0.44}, {"member": "β-Si₃N₄(0001) with 6.0 NH₂ and 6.0 NH per nm²", "note": "In RPBE another of its products lies lower.", "r²SCAN+rVV10": 0.31, "HSE06-D3(BJ)": 0.13, "rev-vdW-DF2": 0.49, "RPBE": 1.29}], "agreement": {"margin": 0.03, "all methods but RPBE": {"on_each_member's_sign": {"agree": 3, "disagree": 0, "too_close_to_tell": 1}, "on_each_pair's_order": {"agree": 6, "disagree": 0}}, "all methods": {"on_each_member's_sign": {"agree": 2, "disagree": 2}, "on_each_pair's_order": {"agree": 6, "disagree": 0}}, "HSE06-D3(BJ) against r²SCAN+rVV10": {"on_each_member's_sign": {"agree": 4, "disagree": 0}, "on_each_pair's_order": {"agree": 6, "disagree": 0}, "mean_difference": -0.128, "mean_absolute_difference_as_percent_of_the_mean_size": 15.3, "mean_absolute_difference_in_changes_between_members_as_percent_of_their_mean_size": 5.2}, "rev-vdW-DF2 against r²SCAN+rVV10": {"on_each_member's_sign": {"agree": 3, "disagree": 0, "too_close_to_tell": 1}, "on_each_pair's_order": {"agree": 6, "disagree": 0}, "mean_difference": 0.235, "mean_absolute_difference_as_percent_of_the_mean_size": 28.2, "mean_absolute_difference_in_changes_between_members_as_percent_of_their_mean_size": 11.3}, "RPBE against r²SCAN+rVV10": {"on_each_member's_sign": {"agree": 2, "disagree": 2}, "on_each_pair's_order": {"agree": 6, "disagree": 0}, "mean_difference": 0.992, "mean_absolute_difference_as_percent_of_the_mean_size": 119.2, "mean_absolute_difference_in_changes_between_members_as_percent_of_their_mean_size": 30.8}}}]}